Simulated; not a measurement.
{"formula": "ZnAu2F8", "space_group": "P2_1/c", "property": "point defect", "of": {"defect": "Zn vacancy"}, "method": {"name": "HSE06 supercell at one k-point, with the atoms held where r²SCAN left them after a search in PBEsol, and corrected for its size", "program": "VASP 6.6.1, with our DFT code for the band gap and the permittivities, and pydefect 0.10.1 for the correction", "known_error": "This sort of defect wasn't checked systematically, but donors' levels deeper than 0.1 eV were 0.3 eV from measured ones on average, and anion vacancies' 0.5 eV; it binds localised holes less deeply than our study in r²SCAN, by up to 2 eV in the widest gaps."}, "notes": ["Charges from +2 to −2 were calculated, in a supercell of 88 atoms whose images lie 11.0 Å apart. There, at one mean-value k-point, away from Γ, VASP relaxed 33 defect structures with PBEsol, and then, with r²SCAN, the best at each charge that the defect held. A relaxation stops, often at its first step in the second functional, once it is predicted to gain under 4 meV more in the first or 8 meV in the second, and that gain is counted. One that runs out of steps may have up to 50 meV left. The size correction (after Kumagai and Oba) uses a static permittivity of 4.1 to 6.7 by axis.", "The remaining notes are on the crystal's structure and ground state.", "In our tests on compounds of Rh, Ir, Pd, Pt or Au with oxygen or a halogen, the gap in r²SCAN was typically 30 to 50% narrower than HSE06's, which may itself be too wide."], "caution": "Some of these results are doubtful; see the notes after them.", "values": {"stable_charges": null, "transition_levels": null}, "structure": {"cell": {"a": 5.517, "b": 5.509, "c": 10.777, "beta": 109.73}, "sites": [["Zn", "2a", 0, 0, 0], ["Au", "4e", 0.3673, 0.2057, 0.3367], ["F", "4e", 0.0674, 0.1004, 0.1914], ["F", "4e", 0.1657, 0.2052, 0.4561], ["F", "4e", 0.329, 0.6902, 0.5199], ["F", "4e", 0.4357, 0.7006, 0.2783]], "relaxed_in": "r²SCAN", "starting_structure": "a measured one from the Crystallography Open Database"}, "ground_state": {"method": "r²SCAN", "program": "our DFT code", "energy_above_hull_meV_per_atom": 0, "magnetic_order": "none"}, "notes_on_the_results": {"notes": ["VASP then ran HSE06 on three of the defect's structures and on the perfect cell, with the atoms held. Those are the states that were stable in r²SCAN or might become so, and the hybrid hasn't tested any other charge. The valence-band top is the perfect cell's highest level, moved by r²SCAN's step from its k-point to the true top, and the gap of 3.9 eV is HSE06's by our DFT code. These values leave out spin–orbit coupling, which narrows the ground state's gap by 0.09 eV.", "Its levels in HSE06 aren't settled, since not every run finished soundly.", "Counting from the valence-band top, the study from r²SCAN's energies, in the same gap, has (0/−1) not settled; (−1/−2) at 2.50 eV. That study's energy at a charge of −1 isn't plain r²SCAN's, whose self-interaction tends to spread a carrier. The trapped hole's energy is taken from its orbital, as calculated in the same structure without that carrier.", "These further numbers aren't settled. HSE06 has only a state at a charge of −2, and so no level.", "The remaining notes are on the crystal's structure and ground state.", "Learned potentials relaxed some other structures of this formula and put them higher, and DFT didn't calculate them, so one may still be lower."]}, "run_times": {"this_property": ["Our DFT code, r²SCAN single point (22 atoms, 36 k-points): 16 s on 4 vCPUs (AMD EPYC).", "Our DFT code, HSE06 single point with band energies (22 atoms, 32 k-points, bands at 1 k-point): 2.0 min on 16 vCPUs (AMD EPYC).", "Our DFT code, r²SCAN single point with band energies (22 atoms, 72 k-points, bands at 4 k-points): 27 s on 4 vCPUs (AMD EPYC).", "Our DFT code, r²SCAN DFPT Γ-point phonons, permittivity and Born charges with their ground state (22 atoms, 48 k-points, further k-points of its own for the field's response): 1.8 min on 16 vCPUs (AMD EPYC).", "pydefect, finite-size charge corrections, 34 runs: 2 to 5 s each on 4 vCPUs, summing to 86 s.", "Its runs, timed or not, include those on the perfect crystal, and the semilocal search for the defect's structures."]}}